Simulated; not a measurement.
{"property": "capture of carriers at a defect's level", "host": "bixbyite In₂O₃", "formula": "In2O3", "space_group": "Ia-3", "defect": "Ga on a site of In next to Mo on a site of In", "symbol": "Ga_In–Mo_In", "level": "(+3/+2)", "lies_on": "site 2 of In's 2 kinds (6 O at a mean 2.19 Å in the crystal) and site 2 of In's 2 kinds (6 O at a mean 2.19 Å in the crystal)", "series": ["Capture at the levels of Ga_In–Mo_In in bixbyite In₂O₃", "Capture at the (+3/+2) level of Ga_In in bixbyite In₂O₃, alone and with a neighbouring defect", "Capture at the (+3/+2) level of Mo_In in bixbyite In₂O₃, alone and with a neighbouring defect"], "method": "Every value is calculated by DFT, and not measured, in our plane-wave PAW DFT code. Each is under its method's name: the screened hybrid HSE06; DD-r²SCAN, which is r²SCAN with a share of 1/ε∞ = 0.232 of unscreened exact exchange; the middle-range hybrid HISS; or plain r²SCAN, whose gap is too narrow. The cell has 160 sites, on r²SCAN's lattice, with one mean-value k-point and smooth cutoffs centred on 510 eV (HSE06 and HISS) and 540 eV (DD-r²SCAN and r²SCAN). Each charge's start came from a search of many sites, shapes and spins in r²SCAN and HSE06, on an earlier build. HSE06 relaxed those starts. To find two states that a downhill path joins, one charge's structure is then given the other charge and relaxed. Each method relaxed both states at those spins, and followed each along the line through the minima, with closed shells kept unpolarised. Lower electronic states were searched for at both minima's structures, and not at the other points. The points take a looser SCF tolerance than the default, which moved a test's energy by under 0.2 meV. Where the carrier leaves its orbital on the defect, the difference of the two curves is extended as a straight line. Levels have Kumagai and Oba's correction (Phys. Rev. B 89, 195205), and count from that method's own band edges. The ions beyond the cell are added, as a second vibration that a point charge displaces, to the relaxation energies, Huang–Rhys factors, light, barriers and cross-sections. Cross-sections follow Alkauskas, Yan and Van de Walle (Phys. Rev. B 90, 075202), on each method's anharmonic curves. All take HSE06's electron–phonon coupling with the bands within 26 meV of the edge, uncorrected for the cell's charge, and a point charge's Sommerfeld factor at HSE06's harmonic mean mass. That analysis is by our own code. There is no spin–orbit coupling, dispersion term, vibrational entropy or narrowing of the gap by vibrations.", "lab_check": {"result": "This kind missed most of the marks that were set before it was compared with measurements. Only its levels passed. The figures are HSE06's, mostly for Si, Ge and GaN, and no gate oxide or silicon nitride was checked.", "levels": "Passed in HSE06 and DD-r²SCAN, and missed in the other two. 55 of 57 were found, and missed by 0.13 eV on average (10% of the gap), and by up to 0.67. DD-r²SCAN's missed by 0.13, HISS's by 0.18 and r²SCAN's by 0.28. Differences within a host missed by 0.14 eV, which is 90% of their mean size, though those over 0.2 eV had the right sign in 93% of pairs. The only three in oxides (Ga₂O₃ and ZnO) were all about 0.4 eV too shallow (34 to 71% of their depth). HSE06's gaps of GaN and AlN are 8% too narrow, and the other hybrids' 5 to 16% too wide. Oxides' gaps may be further off.", "relaxation_energies": "Missed. 20 were too large by 0.17 eV on average (53% of the measured mean), as an offset and not a factor, and the other hybrids' were larger still. In GaN about 0.07 eV of that comes from how the measured ones are defined. Changes within a host were good to 28%, and those over 0.1 eV had the right sign in 96% of pairs. Ten phonon energies were 37% too low, largely as they leave out the ions beyond the cell.", "light": "Missed. All 16 energies were too low, by 0.45 eV on average (17%; DD-r²SCAN's missed by 12% and HISS's by 11%) and by up to 1.3 in ZnO, though changes over 0.2 eV within a host all had the right sign. Ten widths in GaN were within 11% on average, but their order was unreliable.", "cross_sections": "Missed badly. 30 of 44 got a value. The 16 that release under three times their relaxation energy were off by a median factor of 10, and by up to 10⁵. The other 14 were off by a median factor of about 6,000, and by up to 10¹⁰ or more, nearly all too low, as were all 7 at attractive centres.", "barriers": "Missed. The cross-sections' own had a value for only 11, which missed by 0.02 eV on average, or as much as their size. Of the 16 classical barriers on the curves, 8 were under 0.1 eV, and the rest were 0.12 to 2.3 eV. So a high barrier or a small cross-section here doesn't show that the real capture is slow."}, "known_error": "A random sample, of 69 levels of 25 defects, was repeated in HSE06 in a cell about twice as large, at one k-point. In gaps over 2 eV the levels moved by 0.3% of the gap on average, the relaxation energies by 1.5% of their mean and the barriers by 5% of theirs. In narrower gaps those were 1.3%, 7% and 27%, the last mostly in a few cases. Cross-sections typically moved under twofold, but at worst by over 10⁵ (in Ge). By the later, fuller set of those repeats, about one in nine distances between the minima, and one in seven Huang–Rhys factors, moved by 10% or more. Searching 26 crossings in all coordinates changed their barriers by about 20% of their mean, and lowered 5 by over 0.1 eV. In a small cell, VASP's HSE06 repeated 172 sums of the two relaxation energies to 0.3% of their mean in the wider gaps, and to 0.5% in the narrower. In one more it ended in another electronic state, and was 55% higher. A barrier that rests on an extended curve is rough. Searching 61 defects again, with three times the random moves, found a lower state at 7 of their 183 stable charges (4%).", "definitions": "Q is the mass-weighted distance along the straight line from the higher charge's minimum (x = 0) to the lower's (x = 1). A charge's relaxation energy is its energy at the other's structure above its own minimum. Its phonon energy is from the cell's curvature along Q about that minimum, and its Huang–Rhys factor counts the phonons in its relaxation. A barrier on the curves is the least classical energy at which the two states meet, with the carrier at its band's edge. Tunnelling or a crossing off the line can make a real activation energy far lower, and a repulsive centre's field adds to it. Marcus's is (released − λ)²/4λ, for the mean relaxation energy λ, where the two are within twofold. A capture is inverted if it releases more than the final charge's relaxation energy. Light's energies are vertical ones, between the level and that band's edge. They're given where they lie in the gap and both charges keep the carrier on the defect, and don't show that it glows. A width is at half height, for a Gaussian. It takes one vibration along the line for all those in the cell, and so is narrower than they would give wherever soft and stiff ones both take part. A cross-section is for direct capture by many phonons alone, into one final structure, and is the coefficient over √(3kT/m), with the density-of-states mass. It leaves out capture through excited or hydrogen-like states, other vibrations, Auger capture and light, so a real one can be far larger. The carrier is taken to be in its band, though many oxides trap holes by themselves. A host's atom between the sites, with an empty site beside it, has sometimes just swung aside by about 1 Å, with its bonds whole. A small v is a vacancy.", "notes_with_values_in_HSE06_unless_they_name_another_method": ["In this host HSE06 traps a hole with no defect, about 0.12 eV from its band's edge. So a defect binds one only by as much as its level is deeper than that.", "Some of these results are doubtful; see the notes after them."], "band_gap_eV": {"HSE06": 2.6, "DD-r²SCAN": 3.52, "HISS": 3.55, "r²SCAN": 1.67}, "level_above_valence_band_eV": {"HSE06": 1.66, "DD-r²SCAN": 1.97, "HISS": 1.86, "r²SCAN": 1.11}, "distance_between_the_minima_u½Å": {"HSE06": 1.84, "DD-r²SCAN": 1.84, "HISS": 1.96, "r²SCAN": 1.59}, "longest_move_of_an_atom_Å": {"HSE06": 0.13, "DD-r²SCAN": 0.13, "HISS": 0.14, "r²SCAN": 0.12}, "part_of_each_relaxation_energy_from_ions_beyond_the_cell_eV": 0.22, "states": [{"charge": 3, "net_spin_μB": 0, "structure_in_HSE06": "One Ga lies on a 6-fold site of In, with 5 O at 1.89 to 2.09 Å. One Mo lies on a 6-fold site of In, with 6 O at 1.80 to 2.19 Å. Those two atoms are 3.53 Å apart.", "relaxation_energy_eV": {"HSE06": 0.88, "DD-r²SCAN": 0.92, "HISS": 1.0, "r²SCAN": 0.75}, "phonon_energy_meV": {"HSE06": 42, "DD-r²SCAN": 43, "HISS": 43, "r²SCAN": 43}, "Huang_Rhys_factor": {"HSE06": 19.0, "DD-r²SCAN": 19.0, "HISS": 21.0, "r²SCAN": 15.0}}, {"charge": 2, "net_spin_μB": 1, "structure_in_HSE06": "One Ga lies on a 6-fold site of In, with 5 O at 1.89 to 2.10 Å. One Mo lies on a 6-fold site of In, with 6 O at 1.81 to 2.21 Å. Those two atoms are 3.51 Å apart.", "relaxation_is_a_rough_one_from_an_extended_curve_in": "r²SCAN", "relaxation_energy_eV": {"HSE06": 0.91, "DD-r²SCAN": 0.96, "HISS": 1.04, "r²SCAN": 0.68}, "phonon_energy_meV": {"HSE06": 41, "DD-r²SCAN": 42, "HISS": 41, "r²SCAN": 42}, "Huang_Rhys_factor": {"HSE06": 20.0, "DD-r²SCAN": 21.0, "HISS": 23.0, "r²SCAN": 14.0}}], "electron_capture": {"reaction": "Ga_In–Mo_In(+3) + e⁻ → Ga_In–Mo_In(+2)", "centre": "attractive", "energy_released_eV": {"HSE06": 0.94, "DD-r²SCAN": 1.54, "HISS": 1.68, "r²SCAN": 0.56}, "barrier_rests_on_an_extended_curve_in": "HSE06, DD-r²SCAN and r²SCAN", "barrier_on_the_curves_eV": {"HSE06": 0.0, "DD-r²SCAN": 0.09, "r²SCAN": 0.01}, "Marcus's_barrier_eV": {"HSE06": 0.0, "DD-r²SCAN": 0.1, "HISS": 0.11, "r²SCAN": 0.01}, "emitted_light_eV": {"DD-r²SCAN": 0.59, "HISS": 0.64}, "absorbed_light_that_frees_the_carrier_eV": {"HSE06": 1.82, "DD-r²SCAN": 2.47, "HISS": 2.68, "r²SCAN": 1.3}, "doubts_on_the_cross_section": "An attractive centre often captures much faster through its hydrogen-like states.", "direct_multiphonon_cross_section_at_300_K_cm²": {"HSE06": 3.4e-15, "DD-r²SCAN": 3.9e-16, "HISS": 3.5e-16, "r²SCAN": 2.3e-15}, "its_range_among_the_hybrids_in_decades": 1.0, "in_HSE06": {"coupling_eV_per_u½Å": 0.0058, "coupling_taken_at": "Ga_In–Mo_In(+2)", "Sommerfeld_factor_at_300_K": 22.0, "coefficient_at_300_K_cm³_per_s": 8.4e-08, "cross_section_cm²": {"150 K": 7.5e-15, "450 K": 2e-15}, "its_activation_energy_near_300_K_eV": -0.03}}, "hole_capture": {"reaction": "Ga_In–Mo_In(+2) + h⁺ → Ga_In–Mo_In(+3)", "centre": "repulsive", "energy_released_eV": {"HSE06": 1.66, "DD-r²SCAN": 1.97, "HISS": 1.86, "r²SCAN": 1.11}, "barrier_on_the_curves_eV": {"r²SCAN": 0.05}, "Marcus's_barrier_eV": {"HSE06": 0.16, "DD-r²SCAN": 0.28, "HISS": 0.17, "r²SCAN": 0.06}, "emitted_light_eV": {"HSE06": 0.78, "DD-r²SCAN": 1.05, "HISS": 0.86, "r²SCAN": 0.37}, "its_width_at_0_K_eV": {"HSE06": 0.47, "DD-r²SCAN": 0.49, "HISS": 0.5}, "absorbed_light_that_frees_the_carrier_eV": {"HSE06": 2.57, "DD-r²SCAN": 2.93, "HISS": 2.91}, "doubts_on_the_cross_section": "A point charge overstates the repulsion of so heavy or weakly screened a carrier.", "direct_multiphonon_cross_section_at_300_K_cm²": {"HSE06": "under 1e-24", "DD-r²SCAN": "under 1e-24", "HISS": "under 1e-24", "r²SCAN": "under 1e-24"}, "in_HSE06": {"coupling_eV_per_u½Å": 0.0024, "coupling_taken_at": "Ga_In–Mo_In(+3)", "Sommerfeld_factor_at_300_K": 2.3e-10}}, "agreement_between_methods": {"the_level_lies": {"in the gap's upper half": "HSE06, DD-r²SCAN, HISS and r²SCAN"}, "the_lower_barrier_on_the_curves_is": {"the electron's": "HSE06, DD-r²SCAN and HISS", "neither, within 0.05 eV or both too high": "r²SCAN"}, "the_electron's_capture_is": {"inverted": "HSE06, DD-r²SCAN and HISS", "not inverted": "r²SCAN"}, "the_hole's_capture_is": {"inverted": "HSE06, DD-r²SCAN, HISS and r²SCAN"}, "range_of_λ_among_the_hybrids_as_percent_of_its_mean": 13}, "atoms_in_HSE06": {"orbital_that_takes_the_carrier": "By Löwdin's projections at x = 0.5 and one k-point, which can make like atoms differ, it has 67% on Mo1 (mostly d), 8% on O2 (mostly p) and 7% on O3 (mostly p), and 1% on the half of the atoms that is furthest from the defect.", "bonds_and_near_distances_that_change_most_Å_from_+3_to_+2": ["In1–O2 2.441 → 2.289", "O2–Mo1 1.829 → 1.949", "O2–In2 2.442 → 2.327", "In4–O4 2.432 → 2.326", "O3–Mo1 1.838 → 1.936", "O3–In3 2.419 → 2.324"], "columns": "atom | place at x = 0, in Å from the defect's middle | move to x = 1, in Å | moments at x = 0 and 1, in μB | Bader charges likewise", "nearest_atoms": ["Ga1 | -0.11 -1.19 1.30 | 0.01 0.00 0.00 | 0.00 0.00 | 1.99 1.98", "Mo1 | 0.11 1.19 -1.30 | -0.01 -0.03 0.00 | 0.00 0.81 | 2.91 2.65", "O1 | -1.27 0.65 -0.28 | -0.04 0.03 0.02 | 0.00 -0.01 | -1.10 -1.15", "O2 | -0.76 2.53 -2.19 | -0.11 0.02 -0.07 | 0.00 0.04 | -1.15 -1.25", "O3 | 1.09 2.48 -0.45 | 0.08 0.02 0.03 | 0.00 0.04 | -1.17 -1.25", "O4 | 1.44 0.52 -2.40 | 0.04 0.02 -0.05 | 0.00 0.00 | -1.17 -1.23", "O5 | 1.30 -2.00 2.27 | 0.00 -0.01 0.01 | 0.00 0.00 | -1.33 -1.33", "O6 | -0.89 0.19 2.49 | 0.01 -0.01 0.01 | 0.00 0.00 | -1.30 -1.31", "O7 | -0.89 -2.22 -0.22 | 0.00 -0.01 0.01 | 0.00 0.00 | -1.31 -1.31", "O8 | 1.14 -0.11 0.13 | 0.01 -0.04 0.00 | 0.00 0.02 | -1.30 -1.30", "O9 | -1.37 -2.46 2.38 | 0.00 -0.01 0.01 | 0.00 0.00 | -1.31 -1.31", "O10 | -1.02 -0.05 -2.71 | -0.01 -0.05 0.01 | 0.00 0.01 | -1.29 -1.29", "In1 | -2.45 1.42 -3.56 | 0.03 0.02 0.03 | 0.00 0.01 | 1.98 1.97", "In2 | -2.46 4.04 -1.30 | 0.03 -0.04 -0.01 | 0.00 0.00 | 1.98 1.98", "In3 | 2.72 4.04 -1.34 | -0.03 -0.03 0.01 | 0.00 0.00 | 1.98 1.98", "In4 | 2.69 1.51 -4.24 | -0.02 -0.01 0.03 | 0.00 0.00 | 1.97 1.98"]}, "curves_in_HSE06": {"columns": "x | Q in u½Å | the cell's energy in eV above its own minimum, of Ga_In–Mo_In(+3) | of Ga_In–Mo_In(+2). Brackets mark a point that the curve leaves out, as one charge's electrons are changing their state there or before it, and a dash one that wasn't obtained.", "points": ["-1.76 | -3.26 | 2.623 | –", "-1.33 | -2.45 | 1.419 | –", "-0.90 | -1.65 | 0.616 | –", "-0.45 | -0.83 | 0.150 | (1.017)", "0.00 | 0.00 | 0.000 | 0.685", "0.25 | 0.46 | 0.043 | 0.384", "0.50 | 0.92 | 0.170 | 0.170", "0.75 | 1.38 | 0.376 | 0.042", "1.00 | 1.84 | 0.658 | 0.000", "1.45 | 2.68 | 1.354 | 0.138", "1.95 | 3.59 | 2.370 | 0.600", "2.45 | 4.52 | 3.666 | 1.404", "2.97 | 5.47 | 5.275 | 2.608"]}, "host_crystal": {"primitive_cell_Å": ["5.0785 5.0785 5.0785", "5.0785 -5.0785 -5.0785", "-5.0785 5.0785 -5.0785"], "supercell_matrix": [[-1, 1, 0], [-1, -1, -2], [-1, -2, -1]], "nearest_image_Å": 14.4, "means_over_directions_in_r²SCAN": {"optical_permittivity": 4.31, "static_permittivity": 10.5, "mean_longitudinal_optical_phonon_meV": 70}, "masses_of_one_band_and_valley_in_HSE06": {"electron": {"density_of_states": 0.22, "harmonic_mean": 0.22}, "hole": {"density_of_states": 5.0, "harmonic_mean": 4.4}}}, "notes_on_the_results": {"notes_with_values_in_HSE06_unless_they_name_another_method": ["When the lowest Ga_In–Mo_In(+3) was given an electron, it relaxed to a state 0.07 eV above the lowest Ga_In–Mo_In(+2)."]}, "run_times": ["HSE06 relaxation and search for lower electronic states in our DFT code, 4 runs (160 atoms): 24 to 44 s each on one H100.", "HSE06 in our DFT code: both charges' relaxations, the points of both curves, and the searches for lower electronic states (160 atoms): 232 s on one H100.", "HSE06 relaxation of the perfect supercell, and band edges in the primitive cell, in our DFT code (160 atoms): 18 s on one H200.", "HSE06 electron–phonon couplings with the band edges in our DFT code (160 atoms): 227 s on one H100.", "DD-r²SCAN in our DFT code: both charges' relaxations, the points of both curves, and the searches for lower electronic states (160 atoms): 281 s on one H100.", "DD-r²SCAN relaxation of the perfect supercell, and band edges in the primitive cell, in our DFT code (160 atoms): 17 s on one H100.", "HISS in our DFT code: both charges' relaxations, the points of both curves, and the searches for lower electronic states (160 atoms): 373 s on one H100.", "HISS relaxation of the perfect supercell, and band edges in the primitive cell, in our DFT code (160 atoms): 38 s on one H200.", "r²SCAN in our DFT code: both charges' relaxations, the points of both curves, and the searches for lower electronic states (160 atoms): 1,293 s on 32 vCPUs (AMD EPYC 9755).", "r²SCAN relaxation of the perfect supercell, and band edges in the primitive cell, in our DFT code (160 atoms): 28 s on 32 vCPUs (AMD EPYC)."]}